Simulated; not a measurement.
{"material": "amorphous Hf₀.₇Mg₀.₃O₁.₇ on monolayer WSe₂", "family": "amorphous insulators on monolayer channels", "design": {"channel": "WSe2", "host": "Hf", "guest": "Mg", "share": 0.3, "nitrogen": 0}, "what": "one periodic stack of amorphous Hf₀.₇Mg₀.₃O₁.₇ and monolayer WSe₂, with two interfaces", "formula": "Hf33Mg14W12H8O84Se24", "method": "A stack is periodic, with one perfect trigonal prismatic sheet of 12 formula units between the two faces of a film of the insulator. The film was melted and quenched alone by the learned potential PET-MAD, with every mass set to 25 u, and four hydrogens on each face, which extra anions balance (two H₂O in an oxide). Restraints kept it within 21 Å, the anions apart, and each hydrogen on an anion near its face. That potential, with D3's dispersion, laid the sheet on the film and set the stack's height. Then r²SCAN+rVV10 relaxed its atoms for up to about eight steps at Γ, and r²SCAN at one other k-point lined up the sheet and the film's middle by the potentials at their atoms. The insulator's edges are medians over 6 cells of the glass alone, which PET-MAD quenched and r²SCAN relaxed. They are from PBE0 with 1/ε∞ of exact exchange, in one snapshot of PET-MAD's zero-point and 300 K vibrations. The sheet is cut from the 2H crystal, as r²SCAN+rVV10 relaxes that. Its edges are the free sheet's in HSE06, each moved as spin–orbit coupling moves r²SCAN's. The code is our DFT code, but for the crystal, the spin–orbit shifts and the glass's ε∞, which are VASP's.", "check_against_measurements": {"summary": "This method failed its check, against 20 barriers for holes by photoemission on MoS₂ and WS₂ of one or more layers. A change of insulator was 1.31 eV off (root mean square), where 0.5 was allowed and predicting no change gives 1.28. The values were 1.0 eV off, and the worst, one each of TiO₂ and ZnO, 2.5 eV. Three changes of channel on silica were 0.95 eV off, against 0.57. Six conduction edges by internal photoemission were from 0.4 eV too low to 1.4 eV too high. These figures are from before hydrogen was tethered to the anions in the melt. The channel's gap, which the barrier for electrons subtracts, is unchecked, as are the density, the permittivity and the bonds.", "properties": {}}, "caveats": ["The barriers rest on the dipoles of the film's faces, which the potential and the assumed amount of hydrogen set, and the standard errors leave that out. The potential feels no long-range field, and nothing keeps a film unpolarised. So a stack's barriers are for the film's middle, between faces whose own can differ by 2 eV. An insulator that is grown on a sheet may meet it quite differently, and its screening of the sheet's gap isn't included.", "A stack has a gap if r²SCAN gives it over 0.3 eV at its one k-point. The others are averaged in, and the mean is unsound if they are the majority.", "By our own rule, a cell is partly crystallised if its cations' strongest Bragg peak is over half a perfect crystal's. Glassy ones have 0.15 to 0.4 of it, and some lie between.", "The hybrid's gaps of these glasses can miss those of real films by about 2 eV either way. Silica's is 9.9 eV against a measured 8.9 (Afanas'ev and Stesmans, 2000).", "The quick quench leaves defects in some films, such as molecules of water, or silicon with under four anions."], "this_stack": {"electron_barrier_ev": 1.869, "hole_barrier_ev": 2.454, "r2scan_gap_at_one_k_point_ev": 2.239}, "mean_of_all_stacks": {"electron_barrier_ev": 1.982, "hole_barrier_ev": 2.342, "percent_with_a_gap": 100.0}, "partly_crystallised": false, "strongest_bragg_peak_of_the_cations": 0.276, "closest_pair_across_without_hydrogen": {"atoms": "Se–O", "angstrom": 2.99}, "hydrogens_on_no_anion": 0, "oxygens_with_two_or_more_hydrogens": 0, "quench_ps": 14.4, "structure_from_learned_potential": {"lattice_angstrom": [[11.424, 0.0, 0.0], [-5.712, 9.894, 0.0], [0.0, 0.0, 23.742]], "sites_fractional": [["W", 0.1518, 0.6583, 0.0771], ["Se", 0.8188, 0.3231, 0.0097], ["Se", 0.8202, 0.325, 0.148], ["W", 0.3191, 0.993, 0.0779], ["Se", 0.9849, 0.657, 0.0067], ["Se", 0.9861, 0.66, 0.1473], ["W", 0.1548, 0.1591, 0.076], ["Se", 0.8198, 0.8253, 0.0058], ["Se", 0.8189, 0.8272, 0.1441], ["W", 0.3193, 0.4917, 0.0763], ["Se", 0.9878, 0.1604, 0.0059], ["Se", 0.9878, 0.1577, 0.145], ["W", 0.4866, 0.8263, 0.0765], ["Se", 0.1524, 0.4923, 0.0067], ["Se", 0.1539, 0.4927, 0.1471], ["W", 0.4863, 0.3258, 0.0775], ["Se", 0.1539, 0.9915, 0.0068], ["Se", 0.1515, 0.9922, 0.1471], ["W", 0.6521, 0.658, 0.0758], ["Se", 0.3215, 0.326, 0.0063], ["Se", 0.3189, 0.3254, 0.1469], ["W", 0.8188, 0.9933, 0.0752], ["Se", 0.4857, 0.6589, 0.0061], ["Se", 0.486, 0.6587, 0.1458], ["W", 0.6517, 0.157, 0.0784], ["Se", 0.3184, 0.8266, 0.0079], ["Se", 0.3195, 0.8251, 0.1471], ["W", 0.8195, 0.492, 0.0778], ["Se", 0.4867, 0.1587, 0.0081], ["Se", 0.4856, 0.1589, 0.1482], ["W", 0.9869, 0.8255, 0.0764], ["Se", 0.6535, 0.4907, 0.0068], ["Se", 0.6532, 0.4939, 0.1473], ["W", 0.9877, 0.3259, 0.0773], ["Se", 0.6517, 0.9931, 0.006], ["Se", 0.6531, 0.9904, 0.1468], ["O", 0.862, 0.3277, 0.6019], ["Hf", 0.661, 0.2731, 0.5659], ["Hf", 0.4561, 0.2362, 0.6966], ["O", 0.6311, 0.9686, 0.6704], ["O", 0.5227, 0.6599, 0.8291], ["O", 0.1722, 0.0892, 0.8739], ["Hf", 0.7282, 0.3748, 0.3214], ["O", 0.3406, 0.9778, 0.5712], ["O", 0.6239, 0.4815, 0.465], ["Hf", 0.4505, 0.0913, 0.3327], ["Hf", 0.5409, 0.4751, 0.3754], ["O", 0.6203, 0.2909, 0.6462], ["Mg", 0.8708, 0.5826, 0.8547], ["Hf", 0.6757, 0.8221, 0.7094], ["O", 0.4931, 0.4258, 0.7182], ["O", 0.8367, 0.1014, 0.2577], ["Hf", 0.23, 0.614, 0.6685], ["Hf", 0.2125, 0.3543, 0.78], ["O", 0.2092, 0.4699, 0.474], ["O", 0.9118, 0.5474, 0.3002], ["Hf", 0.8759, 0.9472, 0.29], ["O", 0.4532, 0.0488, 0.6905], ["O", 0.0754, 0.8972, 0.7256], ["Hf", 0.2793, 0.5143, 0.3906], ["Hf", 0.0541, 0.5136, 0.7822], ["O", 0.658, 0.8165, 0.2677], ["Hf", 0.3059, 0.622, 0.5308], ["O", 0.0337, 0.5076, 0.6868], ["O", 0.9472, 0.044, 0.4777], ["O", 0.0305, 0.2047, 0.6457], ["Mg", 0.3809, 0.9565, 0.8622], ["O", 0.3733, 0.7864, 0.8789], ["O", 0.8724, 0.4998, 0.774], ["O", 0.3729, 0.3643, 0.8186], ["Hf", 0.8367, 0.142, 0.6383], ["Hf", 0.2671, 0.1053, 0.5618], ["O", 0.259, 0.4501, 0.7088], ["O", 0.6116, 0.2592, 0.7563], ["Hf", 0.2714, 0.9128, 0.7391], ["O", 0.4188, 0.9025, 0.3216], ["O", 0.3264, 0.1462, 0.3062], ["O", 0.7088, 0.6791, 0.7438], ["O", 0.5669, 0.2945, 0.3798], ["O", 0.0624, 0.1095, 0.281], ["O", 0.2501, 0.2587, 0.5253], ["O", 0.2966, 0.8135, 0.6648], ["Mg", 0.0794, 0.9349, 0.4168], ["O", 0.8306, 0.0051, 0.5755], ["O", 0.1403, 0.9639, 0.5047], ["Hf", 0.8806, 0.107, 0.7839], ["O", 0.646, 0.4893, 0.307], ["O", 0.8856, 0.7864, 0.2601], ["O", 0.0155, 0.3178, 0.7937], ["O", 0.3094, 0.5374, 0.6101], ["O", 0.8709, 0.9896, 0.703], ["O", 0.951, 0.2592, 0.4808], ["Mg", 0.1805, 0.8144, 0.5305], ["O", 0.8028, 0.2055, 0.7125], ["Hf", 0.9419, 0.9092, 0.5359], ["O", 0.0692, 0.9842, 0.6029], ["Hf", 0.6097, 0.066, 0.7442], ["O", 0.3747, 0.4015, 0.4333], ["O", 0.9177, 0.006, 0.8372], ["O", 0.3645, 0.4358, 0.3309], ["Mg", 0.3443, 0.1838, 0.835], ["O", 0.9306, 0.92, 0.3649], ["O", 0.7282, 0.9637, 0.3558], ["O", 0.8972, 0.5338, 0.4329], ["O", 0.4565, 0.6952, 0.7165], ["O", 0.8981, 0.7982, 0.4578], ["O", 0.3256, 0.1169, 0.7564], ["O", 0.7356, 0.1609, 0.819], ["Hf", 0.454, 0.422, 0.5119], ["O", 0.1546, 0.6233, 0.5874], ["Mg", 0.5329, 0.1955, 0.4519], ["Mg", 0.7119, 0.592, 0.6109], ["O", 0.4354, 0.9203, 0.785], ["O", 0.1745, 0.1329, 0.4076], ["Hf", 0.8234, 0.6083, 0.4874], ["O", 0.6282, 0.187, 0.2896], ["Hf", 0.05, 0.9437, 0.8119], ["Hf", 0.2104, 0.2209, 0.3323], ["Mg", 0.7834, 0.3794, 0.7051], ["Hf", 0.6656, 0.2856, 0.8395], ["O", 0.8477, 0.5805, 0.6624], ["Hf", 0.0811, 0.078, 0.6775], ["Mg", 0.886, 0.681, 0.7384], ["O", 0.6219, 0.7027, 0.6378], ["O", 0.4764, 0.2361, 0.5279], ["O", 0.8186, 0.4045, 0.8935], ["Hf", 0.4465, 0.5297, 0.6586], ["Mg", 0.0208, 0.6282, 0.3688], ["O", 0.6571, 0.0915, 0.5775], ["Hf", 0.1199, 0.2468, 0.459], ["O", 0.485, 0.1542, 0.8672], ["Hf", 0.3124, 0.8105, 0.3989], ["O", 0.6778, 0.9399, 0.7742], ["Mg", 0.8769, 0.354, 0.4401], ["O", 0.4215, 0.026, 0.4139], ["O", 0.461, 0.7959, 0.5732], ["O", 0.2411, 0.5281, 0.8168], ["O", 0.6639, 0.4697, 0.8431], ["O", 0.0547, 0.5994, 0.8577], ["Hf", 0.7677, 0.8548, 0.4146], ["Hf", 0.3967, 0.7147, 0.8], ["O", 0.281, 0.7554, 0.4829], ["O", 0.5114, 0.4523, 0.5986], ["Hf", 0.9527, 0.5396, 0.6042], ["Mg", 0.6184, 0.7729, 0.5524], ["Hf", 0.5638, 0.5292, 0.7961], ["Mg", 0.5417, 0.8244, 0.326], ["O", 0.4287, 0.7122, 0.3885], ["O", 0.288, 0.174, 0.6462], ["O", 0.214, 0.6931, 0.7552], ["O", 0.6763, 0.9007, 0.4791], ["O", 0.2129, 0.9116, 0.8225], ["O", 0.1199, 0.3168, 0.3797], ["O", 0.9217, 0.7536, 0.8192], ["O", 0.8318, 0.3046, 0.3636], ["Mg", 0.7637, 0.1372, 0.3237], ["Hf", 0.7856, 0.0882, 0.5073], ["O", 0.7694, 0.4758, 0.5571], ["Hf", 0.466, 0.9401, 0.6172], ["O", 0.7051, 0.2223, 0.4845], ["O", 0.9864, 0.693, 0.5462], ["O", 0.097, 0.1488, 0.7602], ["O", 0.7698, 0.7294, 0.5495], ["O", 0.1431, 0.8176, 0.3886], ["O", 0.1757, 0.6053, 0.3719], ["O", 0.6497, 0.6731, 0.3882], ["O", 0.4719, 0.6046, 0.5165], ["H", 0.7981, 0.7056, 0.2638], ["H", 0.6306, 0.7506, 0.2382], ["H", 0.9235, 0.173, 0.2457], ["H", 0.9041, 0.6179, 0.2806], ["H", 0.1417, 0.6706, 0.8701], ["H", 0.8906, 0.3893, 0.9046], ["H", 0.3777, 0.7418, 0.9125], ["H", 0.1242, 0.1256, 0.8937]]}, "structure_after_r2scan": {"lattice_angstrom": [[11.424, 0.0, 0.0], [-5.712, 9.894, 0.0], [0.0, 0.0, 23.742]], "sites_fractional": [["W", 0.0739, 0.624, 0.0642], ["Se", 0.7384, 0.2883, 0.9958], ["Se", 0.7434, 0.2918, 0.1362], ["W", 0.2413, 0.9581, 0.0656], ["Se", 0.9068, 0.6237, 0.993], ["Se", 0.9089, 0.6258, 0.1351], ["W", 0.0767, 0.1246, 0.0639], ["Se", 0.7417, 0.7911, 0.9934], ["Se", 0.7426, 0.7912, 0.1339], ["W", 0.2416, 0.4578, 0.065], ["Se", 0.9091, 0.1252, 0.9936], ["Se", 0.9106, 0.1251, 0.1329], ["W", 0.4093, 0.7922, 0.0651], ["Se", 0.0759, 0.4582, 0.9941], ["Se", 0.0749, 0.4583, 0.135], ["W", 0.4092, 0.2917, 0.0657], ["Se", 0.0755, 0.9568, 0.9941], ["Se", 0.0741, 0.9579, 0.135], ["W", 0.576, 0.6246, 0.0645], ["Se", 0.244, 0.2925, 0.9945], ["Se", 0.241, 0.2907, 0.1355], ["W", 0.7415, 0.9577, 0.064], ["Se", 0.4086, 0.6244, 0.9949], ["Se", 0.4095, 0.6248, 0.1352], ["W", 0.5746, 0.1236, 0.0666], ["Se", 0.2414, 0.7924, 0.9951], ["Se", 0.2408, 0.7901, 0.1352], ["W", 0.7422, 0.4579, 0.0651], ["Se", 0.4088, 0.124, 0.996], ["Se", 0.4076, 0.1243, 0.1367], ["W", 0.9085, 0.7911, 0.064], ["Se", 0.5755, 0.4569, 0.9946], ["Se", 0.5766, 0.4591, 0.1358], ["W", 0.9087, 0.292, 0.0644], ["Se", 0.575, 0.9598, 0.9945], ["Se", 0.5764, 0.9571, 0.1362], ["O", 0.8834, 0.3383, 0.6055], ["Hf", 0.6806, 0.2836, 0.5697], ["Hf", 0.4809, 0.2484, 0.7004], ["O", 0.6526, 0.9767, 0.6737], ["O", 0.5472, 0.6707, 0.8321], ["O", 0.204, 0.1041, 0.8755], ["Hf", 0.7499, 0.3842, 0.3364], ["O", 0.3566, 0.9811, 0.5744], ["O", 0.6351, 0.4855, 0.4714], ["Hf", 0.4633, 0.105, 0.338], ["Hf", 0.5515, 0.479, 0.3817], ["O", 0.6456, 0.3051, 0.65], ["Mg", 0.9028, 0.6019, 0.8651], ["Hf", 0.6991, 0.8319, 0.7127], ["O", 0.5189, 0.4375, 0.7232], ["O", 0.8321, 0.0972, 0.2563], ["Hf", 0.2504, 0.623, 0.6747], ["Hf", 0.2355, 0.3649, 0.7856], ["O", 0.2271, 0.4814, 0.4804], ["O", 0.93, 0.5372, 0.3011], ["Hf", 0.8853, 0.9546, 0.2902], ["O", 0.4786, 0.062, 0.6933], ["O", 0.1029, 0.9123, 0.7293], ["Hf", 0.2938, 0.5239, 0.3966], ["Hf", 0.0749, 0.5251, 0.7885], ["O", 0.6688, 0.8131, 0.2724], ["Hf", 0.3266, 0.6339, 0.5364], ["O", 0.0544, 0.5137, 0.6922], ["O", 0.9612, 0.0516, 0.4778], ["O", 0.0536, 0.2141, 0.6471], ["Mg", 0.4093, 0.9713, 0.867], ["O", 0.3968, 0.7985, 0.8815], ["O", 0.8931, 0.5092, 0.7761], ["O", 0.4005, 0.3796, 0.8229], ["Hf", 0.8599, 0.1511, 0.6409], ["Hf", 0.2823, 0.1081, 0.5664], ["O", 0.2826, 0.4595, 0.7144], ["O", 0.6381, 0.2708, 0.7592], ["Hf", 0.2977, 0.9253, 0.7428], ["O", 0.4367, 0.917, 0.3257], ["O", 0.3355, 0.1555, 0.3115], ["O", 0.7335, 0.6896, 0.7474], ["O", 0.5726, 0.2967, 0.3883], ["O", 0.0665, 0.128, 0.2877], ["O", 0.2642, 0.2611, 0.5309], ["O", 0.3221, 0.8245, 0.6701], ["Mg", 0.0894, 0.9398, 0.417], ["O", 0.8502, 0.0137, 0.5778], ["O", 0.1543, 0.9695, 0.5077], ["Hf", 0.9059, 0.1184, 0.7874], ["O", 0.6701, 0.5001, 0.3186], ["O", 0.9118, 0.824, 0.2452], ["O", 0.039, 0.3284, 0.8], ["O", 0.3318, 0.5494, 0.6157], ["O", 0.8938, 0.9976, 0.7046], ["O", 0.9708, 0.2693, 0.489], ["Mg", 0.1995, 0.8233, 0.5303], ["O", 0.8287, 0.2144, 0.715], ["Hf", 0.9583, 0.921, 0.5374], ["O", 0.0845, 0.9895, 0.6057], ["Hf", 0.6346, 0.076, 0.7474], ["O", 0.3825, 0.4029, 0.4396], ["O", 0.9463, 0.0198, 0.8406], ["O", 0.3794, 0.4457, 0.3366], ["Mg", 0.3791, 0.2027, 0.8394], ["O", 0.9359, 0.9078, 0.363], ["O", 0.7394, 0.9676, 0.3577], ["O", 0.8851, 0.5268, 0.4236], ["O", 0.4801, 0.7057, 0.7207], ["O", 0.9126, 0.8048, 0.46], ["O", 0.3542, 0.1291, 0.7617], ["O", 0.7625, 0.1715, 0.8207], ["Hf", 0.4664, 0.4263, 0.5178], ["O", 0.1779, 0.6365, 0.5934], ["Mg", 0.5446, 0.196, 0.4584], ["Mg", 0.7317, 0.5982, 0.614], ["O", 0.4607, 0.9321, 0.7881], ["O", 0.1819, 0.1379, 0.4103], ["Hf", 0.8378, 0.6136, 0.4873], ["O", 0.6426, 0.2047, 0.2974], ["Hf", 0.0784, 0.9571, 0.8151], ["Hf", 0.2204, 0.2325, 0.3363], ["Mg", 0.8137, 0.3901, 0.7071], ["Hf", 0.7005, 0.3023, 0.8404], ["O", 0.8758, 0.5951, 0.6633], ["Hf", 0.1023, 0.0869, 0.6803], ["Mg", 0.9089, 0.6898, 0.7423], ["O", 0.6448, 0.7121, 0.6411], ["O", 0.4926, 0.241, 0.5342], ["O", 0.8735, 0.415, 0.8869], ["Hf", 0.4685, 0.5407, 0.6641], ["Mg", 0.0349, 0.6368, 0.3682], ["O", 0.6777, 0.1017, 0.5814], ["Hf", 0.1384, 0.2556, 0.4639], ["O", 0.5206, 0.1706, 0.8696], ["Hf", 0.3273, 0.8195, 0.4014], ["O", 0.704, 0.951, 0.7771], ["Mg", 0.8987, 0.3612, 0.4442], ["O", 0.43, 0.0309, 0.4188], ["O", 0.4846, 0.8075, 0.5765], ["O", 0.263, 0.5377, 0.822], ["O", 0.6958, 0.4852, 0.8496], ["O", 0.0918, 0.6369, 0.8582], ["Hf", 0.7803, 0.8607, 0.4158], ["Hf", 0.4177, 0.7233, 0.8048], ["O", 0.3044, 0.766, 0.4858], ["O", 0.5292, 0.4592, 0.6038], ["Hf", 0.9745, 0.5471, 0.6055], ["Mg", 0.6386, 0.7788, 0.5561], ["Hf", 0.5926, 0.5418, 0.8016], ["Mg", 0.5529, 0.8304, 0.3273], ["O", 0.4414, 0.7215, 0.3904], ["O", 0.3087, 0.178, 0.6506], ["O", 0.2362, 0.7009, 0.7592], ["O", 0.6952, 0.9062, 0.4832], ["O", 0.2366, 0.9173, 0.8264], ["O", 0.135, 0.3286, 0.386], ["O", 0.9484, 0.7672, 0.8233], ["O", 0.8431, 0.2925, 0.3714], ["Mg", 0.7684, 0.1379, 0.3242], ["Hf", 0.8004, 0.0954, 0.5102], ["O", 0.788, 0.4845, 0.5592], ["Hf", 0.4866, 0.9493, 0.6207], ["O", 0.7224, 0.2305, 0.4885], ["O", 0.0089, 0.6808, 0.5384], ["O", 0.121, 0.1618, 0.762], ["O", 0.7944, 0.7363, 0.5528], ["O", 0.1552, 0.8233, 0.3899], ["O", 0.1858, 0.6102, 0.3782], ["O", 0.6565, 0.6761, 0.3976], ["O", 0.4891, 0.6106, 0.5216], ["H", 0.8798, 0.7392, 0.2653], ["H", 0.6465, 0.7407, 0.2463], ["H", 0.9147, 0.1716, 0.2421], ["H", 0.9262, 0.5886, 0.2697], ["H", 0.1608, 0.7315, 0.8533], ["H", 0.943, 0.3922, 0.8927], ["H", 0.366, 0.7365, 0.9129], ["H", 0.1572, 0.1404, 0.8965]]}, "definitions": "The barrier for holes is the channel's valence edge less the insulator's, and that for electrons is the insulator's conduction edge less the channel's. By our own rule, the glass's valence edge passes over one filled level for every 20 anions, which in oxides usually puts it 0.2 to 0.7 eV under the highest, and with nitrogen can put it further. Its conduction edge passes over up to as many empty levels that are spread over fewer than ten atoms.", "run_times": ["r²SCAN and HSE06 on the channel in our DFT code, 2 runs (3 to 12 atoms): 24 to 45 s each on 16 vCPUs (AMD EPYC, Intel Xeon).", "melt, quench and vibrations of the glass with PET-MAD, 6 runs (108 atoms): 838 to 2,374 s each on 4 vCPUs (AMD EPYC, Intel Xeon).", "r²SCAN relaxation of the glass in our DFT code, 6 runs (108 atoms): 96 to 877 s each on 16 vCPUs (AMD EPYC).", "levels of the glass in our DFT code, once with HSE06 and twice with dielectric-dependent PBE0, 6 runs (108 atoms): 447 to 866 s each on 16 vCPUs (AMD EPYC).", "melt and quench of the film with PET-MAD, 16 runs (139 atoms): 1,595 to 2,445 s each on 4 vCPUs (AMD EPYC).", "relaxation of the sheet on the film with PET-MAD and D3, 16 runs (175 atoms): 423 to 785 s each on 4 vCPUs (AMD EPYC).", "r²SCAN+rVV10 relaxation of the stack in our DFT code, 16 runs (175 atoms): 116 to 274 s each on 16 vCPUs (AMD EPYC, Intel Xeon)."]}